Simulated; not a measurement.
{"formula": "Cs2WBr4F2", "space_group": "C2/m", "property": "effective masses", "method": {"name": "r²SCAN+U+rVV10 without spin–orbit coupling or phonons, as the bare bands' conductivity masses, averaged over each edge's carriers at 300 K", "program": "The DFT code and BoltzTraP2 26.3.1"}, "notes": ["A carrier's mass is the harmonic mean over directions.", "The distance to the next band is the least at one k-point, among the states within 0.1 eV of the edge.", "The masses are averaged over magnetic domains.", "Spin–orbit coupling on its heavy atoms can change the masses markedly.", "The moments are held in their order, which a real crystal may have lost at 300 K. Another order, even of nearly the same energy, can halve or double a heavy mass.", "Values are capped at 50 mₑ. A heavier mass is only rough, and the interpolation's noise can make it far too light.", "These masses can depend strongly on the U, and with the same U two codes differed by a quarter in one of our tests. Real carriers in such a crystal may hop as small polarons, which are left out.", "The remaining notes are on the crystal's structure and ground state.", "The magnetic orders were compared without spin–orbit coupling, which is strong on W, and can change which is lowest.", "r²SCAN+U+rVV10 can choose the wrong magnetic order, or give one to a crystal that really has none."], "caution": "Some of these results are doubtful; see the notes after them.", "values": {"electron_mass_mₑ": 25, "electron_masses_by_direction_mₑ": {"along a": 12, "along b": 30, "normal to the ab plane": "over 50"}, "electron_density_of_states_mass_mₑ": 13, "effective_density_of_conduction_states_at_300_K_per_cm3": 1.2e+21, "distance_to_the_next_conduction_band_of_its_spin_eV": 0.99, "hole_mass_mₑ": 9.3, "hole_masses_by_direction_mₑ": {"at 5° from a": 4.6, "along b": 12, "at 5° from the normal to the ab plane": 46}, "hole_density_of_states_mass_mₑ": 7.8, "effective_density_of_valence_states_at_300_K_per_cm3": 5.4e+20, "distance_to_the_next_valence_band_of_its_spin_eV": 0.49}, "structure": {"cell": {"a": 12.128, "b": 7.496, "c": 6.056, "beta": 103.25}, "sites": [["Cs", "4i", 0.3286, 0, 0.6623], ["W", "2a", 0, 0, 0], ["Br", "8j", 0.0948, 0.2434, 0.8083], ["F", "4i", 0.1307, 0, 0.2544]], "relaxed_in": "r²SCAN+U+rVV10 (U = 3 eV on W)", "starting_structure": "a calculated one from the Alexandria database"}, "ground_state": {"method": "r²SCAN+U+rVV10", "program": "dft", "energy_above_hull_meV_per_atom": 27, "magnetic_order": "antiferromagnetic"}, "notes_on_the_results": {"notes": ["Electrons: 11.8 mₑ along a, 30.1 along b and 390 normal to the ab plane, with a harmonic mean of 24.9. Their density-of-states mass, with all bands and valleys, is 13.2 mₑ. At the edge's own wavevector, the next band of its spin lies 1.00 eV higher. Among the states within 0.1 eV of the edge, that vertical distance falls to about 0.99 eV.", "The magnetic cell is twice as large as the crystal's primitive cell. That folds the bands, so the next band can be the same one, brought from another wavevector.", "The remaining notes are on the crystal's structure and ground state.", "The gap in r²SCAN+U+rVV10 may be too narrow, but a U on Mo or W can also open a gap in a crystal that is really a metal."], "on_the_method": {"known_error": "We have no test on magnets or on bands as narrow as its electrons' and holes', whose masses depend strongly on the functional and the U, and whose real carriers often hop as small polarons."}}, "run_times": {"this_property": ["r²SCAN+U+rVV10 single point with band energies, 4 runs (18 atoms, 90 k-points, spin-polarised): from 21 s (bands at 58 k-points) to 1.9 min (bands at 320 k-points) on 16 vCPUs, summing to 4.3 min.", "BoltzTraP2, band interpolation and Boltzmann transport (18 atoms, 4 bands, 187 irreducible k-points): 3 s on 4 vCPUs (AMD EPYC).", "Together these used 70 vCPU-minutes."]}}